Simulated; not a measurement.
{"material": "amorphous Si₁₈Ga₉Ge₆Se₆₇", "family": "infrared chalcogenide glasses", "design": {"base": "Se", "second": "Ge", "second_percent": 6, "third": "Si", "third_percent": 18, "fourth": "Ga", "fourth_percent": 9}, "nominal_atomic_percent": {"Ga": 9.0, "Ge": 6.0, "Se": 67.0, "Si": 18.0}, "method": "One cell of this glass, which learned potentials quenched from the melt and DFT then relaxed. One cell's values scatter about the glass's. The melts were cooled under a load, which was chosen to bring six trial glasses near their measured densities. So fast a quench leaves more disorder than a real glass has, and the composition may really crystallise or unmix. VASP then calculated the cells in r²SCAN+rVV10 at one k-point, without spin. A cell counts as relaxed if no force is over 0.15 eV/Å. A learned potential proposes how the ions follow a strain or a field, and directions in which it slides are pinned. That can leave one cell's modulus a fifth too high. The moduli are Voigt's averages, an upper bound. Neighbours are counted within 0.4 Å of the sum of their covalent radii but not across four-membered rings, and their means are over the atoms. The mean bond length averages each kind of bond's median. The formation energy is from the elements' crystals and molecules, whose runs had their own cutoff and k-meshes, with no correction. The electrons' responses are plain r²SCAN's. The spectrum is of independent electrons on a finer mesh, with the empty bands raised by HSE06's shift. Tauc's line is fitted where α is 100,000 to 400,000 per cm. The index is at 1550 nm, from that spectrum alone. The index leaves out the defects' absorption, below the Tauc gap or under 0.25 eV in r²SCAN. A nearly gapless cell's index can be a fifth from the others'.", "check_against_measurements": {"summary": "Against measurements on chalcogenide films and glasses, this method's mean error, and its root-mean-square error in a change, were: density 3% low and 4% (32 cases, and 1 with no value); Young's modulus 14% low and 20% (32 cases); index 7% high and 11% (18 cases); dielectric constant κ 4% high and 24% (8 cases, and 2 with no value); Tauc gap 22% low and 29% (27 cases). Over amorphous materials of all sorts, they were 1% high and 2% for 50 bond lengths, and 1% high and 13% for 53 coordination numbers. Between like materials the Tauc gap did no better than predicting no change. There were too few cases to judge dielectric constant κ. No formation energy or thermal conductivity was compared.", "properties": {"density": {"bar": "met", "least_change_taken_as_resolved": "10%"}, "Young's modulus": {"bar": "missed, with an error in a change of 20%, against a bar of 13% and 44% for predicting no change", "least_change_taken_as_resolved": "22%"}, "refractive index": {"bar": "missed, with an error in a change of 11%, against a bar of 3.5% and 22% for predicting no change", "least_change_taken_as_resolved": "13%"}, "mean bond length": {"bar": "missed, with an error in a change of 2.7% among films, against a bar of 2% and 22% for predicting no change", "least_change_taken_as_resolved": "4%"}, "mean coordination number": {"bar": "missed, with an error in a change of 13% (15% among films), against a bar of 10% and 69% for predicting no change", "least_change_taken_as_resolved": "17%"}}, "failed": {"Tauc gap, between like materials": "an error in a change of 29%, against a bar of 9% and 24% for predicting no change"}}, "atoms_in_the_cell": {"Ga": 10, "Ge": 6, "Se": 68, "Si": 18}, "density_g_per_cm3": 4.046, "youngs_modulus_gpa": 19.775, "mean_coordination": 2.765, "mean_bond_length_angstrom": 2.351, "formation_energy_ev_per_atom": -0.389, "bulk_modulus_gpa": 16.492, "shear_modulus_gpa": 7.605, "failures": [], "structure_from_the_learned_potential": {"cubic_cell_side_angstrom": 14.181, "positions_angstrom": {"Ga": [[12.094, 13.667, 2.392], [7.165, 13.027, 2.466], [0.67, 12.48, 1.172], [3.207, 3.409, 10.809], [9.281, 2.96, 11.746], [9.162, 10.698, 8.196], [7.505, 0.295, 10.256], [2.46, 1.164, 8.403], [12.638, 9.897, 2.008], [1.104, 4.339, 8.031]], "Ge": [[4.786, 3.815, 7.268], [5.324, 7.843, 4.487], [12.377, 4.24, 10.568], [1.704, 10.479, 3.947], [8.371, 0.109, 13.518], [13.348, 3.653, 4.17]], "Se": [[12.496, 11.979, 0.657], [8.114, 2.478, 9.739], [4.597, 2.212, 9.083], [14.165, 9.898, 12.994], [8.219, 4.512, 3.147], [13.075, 4.191, 6.994], [11.531, 1.174, 8.643], [4.283, 8.509, 13.635], [4.935, 12.703, 1.654], [11.527, 7.469, 8.835], [11.703, 2.136, 12.149], [0.799, 5.487, 3.583], [11.065, 1.505, 1.693], [5.939, 5.757, 8.076], [10.641, 8.485, 12.807], [8.328, 2.437, 13.872], [13.731, 10.481, 8.192], [13.519, 10.744, 4.141], [2.122, 10.673, 1.618], [1.934, 8.448, 5.287], [13.877, 8.357, 0.607], [0.281, 14.055, 3.101], [6.136, 0.128, 12.475], [7.182, 7.244, 11.309], [2.686, 4.195, 6.264], [5.911, 12.976, 9.234], [2.131, 13.015, 8.707], [2.899, 2.435, 2.407], [1.428, 0.015, 13.878], [7.546, 8.489, 0.853], [7.579, 7.915, 5.175], [6.044, 5.247, 14.052], [3.278, 11.954, 4.975], [9.486, 13.443, 11.46], [4.339, 9.209, 9.765], [3.99, 8.563, 6.317], [1.353, 8.796, 11.474], [0.864, 6.544, 8.863], [7.096, 10.717, 12.008], [7.345, 9.21, 8.268], [9.452, 5.219, 6.775], [10.53, 10.513, 10.148], [10.511, 13.024, 4.049], [1.092, 2.678, 9.827], [3.579, 5.714, 11.141], [13.033, 7.696, 5.732], [11.259, 13.249, 7.554], [5.998, 2.582, 5.632], [2.436, 5.884, 0.533], [4.704, 9.209, 2.696], [13.153, 13.02, 10.907], [3.615, 2.632, 13.011], [13.966, 3.138, 0.989], [3.467, 11.904, 12.114], [8.869, 13.08, 7.845], [9.959, 5.191, 10.985], [10.466, 8.98, 2.517], [4.737, 5.653, 3.684], [7.542, 1.138, 2.984], [7.011, 11.622, 4.417], [10.487, 10.227, 6.249], [11.585, 5.227, 3.651], [1.601, 1.279, 6.208], [8.784, 12.481, 0.697], [10.223, 2.094, 5.365], [0.699, 13.296, 6.828], [13.2, 5.647, 12.409], [10.107, 5.631, 0.525]], "Si": [[11.464, 0.375, 10.778], [13.167, 6.405, 7.611], [3.475, 9.617, 11.804], [6.502, 4.567, 4.612], [6.311, 7.425, 13.405], [9.87, 4.246, 4.712], [1.59, 4.255, 1.881], [6.542, 9.214, 10.372], [9.749, 0.912, 3.452], [12.193, 11.712, 9.293], [12.098, 9.052, 7.276], [5.605, 12.315, 11.408], [3.907, 4.874, 13.249], [4.957, 11.386, 3.493], [11.063, 6.252, 12.749], [9.743, 7.902, 0.646], [7.364, 5.918, 6.271], [1.1, 1.355, 1.486]]}}, "structure_relaxed_by_dft": {"cubic_cell_side_angstrom": 14.222, "positions_angstrom": {"Ga": [[12.13, 13.875, 2.451], [7.198, 12.898, 2.308], [0.631, 12.613, 1.199], [3.224, 3.453, 10.918], [9.343, 2.88, 11.736], [9.293, 10.878, 8.186], [8.153, 0.029, 9.599], [2.302, 1.155, 8.586], [12.514, 10.233, 2.075], [0.984, 4.3, 8.193]], "Ge": [[4.706, 3.666, 7.366], [5.241, 7.734, 4.543], [12.393, 4.257, 10.62], [1.574, 10.331, 4.104], [8.291, 0.152, 13.436], [13.286, 3.644, 4.246]], "Se": [[12.508, 12.199, 0.618], [8.323, 2.385, 9.658], [4.522, 2.112, 9.217], [0.074, 10.261, 12.819], [8.087, 4.371, 3.206], [13.038, 4.173, 7.061], [11.771, 1.151, 8.72], [4.284, 8.639, 13.556], [4.987, 12.401, 1.42], [11.488, 7.448, 8.83], [11.791, 2.112, 12.182], [0.628, 5.521, 3.554], [11.068, 1.653, 1.841], [5.807, 5.649, 8.152], [10.919, 8.496, 12.907], [8.412, 2.469, 13.874], [13.857, 10.337, 8.245], [13.487, 10.879, 4.21], [1.873, 10.442, 1.574], [1.893, 8.392, 5.47], [0.127, 9.023, 0.728], [0.308, 14.122, 3.132], [6.027, 0.171, 12.736], [7.278, 7.377, 11.364], [2.546, 3.98, 6.393], [6.063, 13.068, 9.301], [1.944, 13.002, 8.722], [2.879, 2.562, 2.533], [1.719, 14.194, 14.048], [7.624, 8.686, 0.792], [7.479, 7.822, 5.266], [6.012, 5.442, 14.156], [3.195, 11.965, 4.604], [9.603, 13.418, 11.49], [4.471, 9.268, 9.727], [4.024, 8.685, 6.336], [1.406, 8.983, 11.439], [0.838, 6.583, 8.83], [7.144, 10.846, 12.082], [7.518, 9.328, 8.328], [9.356, 5.168, 6.838], [10.677, 10.65, 10.131], [10.559, 13.036, 4.021], [1.034, 2.714, 10.065], [3.55, 5.785, 11.2], [13.003, 7.688, 5.727], [11.834, 13.334, 7.514], [5.868, 2.455, 5.682], [2.39, 5.972, 0.586], [4.653, 8.979, 2.648], [13.335, 13.041, 10.978], [3.659, 2.76, 13.15], [14.071, 3.084, 0.853], [3.504, 12.061, 11.905], [9.089, 13.22, 7.574], [9.981, 5.19, 11.066], [10.598, 8.933, 2.525], [4.58, 5.543, 3.84], [7.459, 0.961, 2.972], [7.008, 11.466, 4.273], [10.581, 10.275, 6.25], [11.459, 5.152, 3.753], [1.472, 1.43, 6.374], [8.888, 12.568, 0.578], [10.051, 1.996, 5.455], [0.536, 13.32, 6.862], [13.22, 5.588, 12.532], [9.998, 5.695, 0.545]], "Si": [[11.586, 0.316, 10.848], [13.151, 6.407, 7.609], [3.575, 9.785, 11.713], [6.389, 4.462, 4.702], [6.348, 7.578, 13.43], [9.74, 4.15, 4.789], [1.51, 4.315, 1.884], [6.663, 9.361, 10.411], [9.674, 0.866, 3.48], [12.432, 11.741, 9.303], [12.118, 9.049, 7.32], [5.735, 12.532, 11.464], [3.89, 5.012, 13.327], [4.998, 11.165, 3.304], [11.086, 6.21, 12.843], [9.782, 7.983, 0.601], [7.246, 5.812, 6.351], [1.199, 1.397, 1.523]]}}, "run_times": ["melt and quench on a learned NEP in LAMMPS, and an anneal on PET-MAD-S 1.6, 6 runs (98 to 102 atoms): 1,356 to 1,491 s each on 4 vCPUs (AMD EPYC).", "r²SCAN+rVV10 relaxation in VASP, 6 runs (98 to 102 atoms): 573 to 1,755 s each on 16 vCPUs (AMD EPYC, Intel Xeon).", "r²SCAN response to a field in VASP, with no result, 2 runs: 129 to 180 s each on 16 vCPUs (AMD EPYC).", "r²SCAN+rVV10 elastic constants in VASP, 6 runs (98 to 102 atoms): 946 to 1,658 s each on 16 vCPUs (AMD EPYC, Intel Xeon).", "HSE06 levels in VASP, 4 runs (98 to 102 atoms): 242 to 1,492 s each on 16 vCPUs (AMD EPYC).", "r²SCAN optical spectrum in VASP, 4 runs (98 to 102 atoms): 510 to 1,051 s each on 16 vCPUs (AMD EPYC).", "r²SCAN response to a field in VASP, 2 runs (98 to 102 atoms): 910 to 1,971 s each on 16 vCPUs (AMD EPYC, Intel Xeon).", "r²SCAN+rVV10 force constants in VASP, 2 runs (98 to 102 atoms): 670 to 1,637 s each on 16 vCPUs (AMD EPYC)."]}